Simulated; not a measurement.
{"formula": "(C4H6O2N2)(C4H4O4)", "space_group": "P-1", "property": "orbital make-up of the electronic states", "method": {"name": "r²SCAN+rVV10, with Löwdin's projections of the states", "program": "our DFT code", "known_error": "In our tests on 61 crystals, our DFT code and VASP agreed within 0.05 eV on a centre and 1 point on a share nine times in ten, but another choice of orbitals often changes a share by 10 to 60% of itself, and typically moves a centre by 0.1 eV, or by 0.3 for an early metal's d and 0.7 for a metal's p."}, "notes": ["Our DFT code projects the states on free atoms' orbitals, made orthogonal by Löwdin's method, and our own script averages over energy, so counts and shares are approximate.", "A shell's centre is the mean energy of the middle 80% of its filled states, over all its element's atoms, and its marks are the means around their 10% and 90% points. Its count includes its share of the bonds, so a formally empty shell has one too.", "What a shell has below the lowest energy that is counted, as in the 2s bands of N, O and F, is left out, so its count can be short.", "Energies are from the valence-band top, and states are counted down to −12 eV. A shell may have gaps between its marks, so its centre is a mean and needn't be a level. Weight in a distant band can pull a mark far out, and the centre too.", "The shares of the highest filled and the lowest empty state are means over any states that are degenerate with them. Those within 0.3 eV can differ, since a flatter band nearby can outweigh that state.", "The rest of the states lies in shells that aren't named, such as most elements' outer s, or in no orbital, as between the atoms.", "The remaining notes are on the crystal's structure and ground state.", "In a crystal of molecules, the gap in r²SCAN+rVV10 was typically 35 to 45% narrower than by G₀W₀ in our tests."], "values": {"filled_shells": {"C 2p": {"electrons_per_atom": 2.4, "centre_eV": -5.21, "lower_mark_eV": -8.9, "upper_mark_eV": -1.5}, "H 1s": {"electrons_per_atom": 0.6, "centre_eV": -5.74, "lower_mark_eV": -9.6, "upper_mark_eV": -2.0}, "O 2p": {"electrons_per_atom": 4.7, "centre_eV": -3.23, "lower_mark_eV": -7.7, "upper_mark_eV": -0.5}, "N 2p": {"electrons_per_atom": 3.7, "centre_eV": -4.73, "lower_mark_eV": -9.4, "upper_mark_eV": -0.2}}, "shares_within_0.3_eV_of_the_valence_band_top_percent": {"O 2p": 52, "N 2p": 32, "C 2p": 9, "H 1s": 5, "the rest": 2}, "shares_within_0.3_eV_of_the_conduction_band_bottom_percent": {"C 2p": 68, "O 2p": 28, "the rest": 3}, "shares_of_the_highest_filled_state_percent": {"O 2p": 74, "C 2p": 14, "N 2p": 7, "H 1s": 2, "the rest": 3}, "shares_of_the_lowest_empty_state_percent": {"C 2p": 68, "O 2p": 28, "H 1s": 1, "the rest": 3}}, "structure": {"cell": {"a": 5.821, "b": 6.535, "c": 7.252, "alpha": 110, "beta": 91.13, "gamma": 117.64}, "sites": [["C", "2i", 0.0101, 0.4158, 0.1595], ["C", "2i", 0.1332, 0.3585, 0.9836], ["C", "2i", 0.3409, 0.1524, 0.3994], ["C", "2i", 0.4284, 0.0568, 0.5273], ["H", "2i", 0.1381, 0.7648, 0.8395], ["H", "2i", 0.1617, 0.5084, 0.2966], ["H", "2i", 0.1818, 0.3793, 0.7151], ["H", "2i", 0.3292, 0.1707, 0.1376], ["H", "2i", 0.3707, 0.0877, 0.6716], ["O", "2i", 0.2215, 0.2673, 0.4591], ["O", "2i", 0.2482, 0.2353, 0.9718], ["O", "2i", 0.4015, 0.1068, 0.2217], ["N", "2i", 0.1101, 0.434, 0.84]], "relaxed_in": "r²SCAN+rVV10", "starting_structure": "a measured one from the Crystallography Open Database"}, "ground_state": {"method": "r²SCAN+rVV10", "program": "our DFT code", "energy_above_hull_meV_per_atom": 178, "magnetic_order": "none"}, "notes_on_the_results": {"notes": ["The remaining notes are on the crystal's structure and ground state.", "Its volume ends 5% smaller than in the measured structure from which it began. The calculation leaves out thermal and zero-point expansion."]}, "run_times": {"this_property": ["Our DFT code, r²SCAN+rVV10 single point with density of states (26 atoms, 100 k-points, 1,089-point k-mesh for the density of states): 39 s on 16 vCPUs (AMD EPYC)."]}}